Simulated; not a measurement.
{"formula": "SiC", "space_group": "R3m", "property": "lattice thermal conductivity", "of": {"temperature_K": 300}, "method": {"name": "the phonons' Boltzmann equation with three-phonon, four-phonon and isotope scattering, and wave-like tunnelling between branches, on forces from r²SCAN", "program": "The DFT code, phono3py 4.13 and FourPhonon 1.3, with our own scripts for the force constants", "known_error": "In our test of r²SCAN near 300 K on 44 crystals that are bonded in three dimensions, it lay typically 13% above single crystals' measured values and 50% above polycrystals', and one in ten was off by a factor of 2."}, "notes": ["The conductivity is a mean over directions, for the perfect lattice as it is at 0 K, whether or not that survives to this temperature.", "The force constants were fitted to the forces in 86 randomly displaced supercells, with Born charges found by perturbation theory with r²SCAN.", "The strongest bonds set the cubic forces' share, which says little of a loosely held atom.", "The carriers' medians are weighted by the heat that each mode carries, and that of the free path needn't be the product of the other two. These medians follow whichever modes still carry the heat, so more scattering can raise them.", "Branches are counted from the lowest at each wavevector.", "The phonons' mesh has 507 wavevectors, and a listed mode's share of the heat is that of all its equivalent wavevectors together. The modes nearest Γ also stand for the longer waves that the mesh misses, so their shares, and those of the lowest frequencies, depend on the mesh.", "The grains' walls are taken to scatter every phonon. The values by axis within one grain have the bulk crystal's tunnelling.", "An element's sites are numbered in the order in which the structure lists them.", "Wavevectors q are in the reciprocal axes of the conventional cell.", "The remaining notes are on the crystal's structure and ground state.", "The gap in r²SCAN is typically 20 to 30% too narrow, by our tests."], "caution": "The crystal's structure or ground state is in some doubt; see the notes after the results.", "structure": {"cell": {"a": 3.079, "c": 60.41}, "sites": [["Si", "3a", 0, 0, 0], ["Si", "3a", 0, 0, 0.0834], ["Si", "3a", 0, 0, 0.2083], ["Si", "3a", 0, 0, 0.2917], ["Si", "3a", 0, 0, 0.4584], ["Si", "3a", 0, 0, 0.5833], ["Si", "3a", 0, 0, 0.7084], ["Si", "3a", 0, 0, 0.8333], ["C", "3a", 0, 0, 0.0312], ["C", "3a", 0, 0, 0.1146], ["C", "3a", 0, 0, 0.2395], ["C", "3a", 0, 0, 0.3229], ["C", "3a", 0, 0, 0.4896], ["C", "3a", 0, 0, 0.6147], ["C", "3a", 0, 0, 0.7397], ["C", "3a", 0, 0, 0.8646]], "relaxed_in": "r²SCAN", "starting_structure": "a measured one from the Crystallography Open Database"}, "values": {"conductivity_W_per_m_K": 380, "conductivity_by_axis_W_per_m_K": {"a": 410, "b": 410, "c": 310}, "isotopically_pure_conductivity_W_per_m_K": 420, "conductivity_in_100_nm_grains_W_per_m_K": 89, "conductivity_by_axis_within_one_100_nm_grain_W_per_m_K": {"a": 99, "b": 99, "c": 67}, "frequency_below_which_heat_is_carried_in_100_nm_grains_cm-1": {"50%": 302, "90%": 460}, "percent_of_heat_by_the_lowest_three_branches_in_100_nm_grains": 22, "lattice_thermal_diffusivity_mm2_per_s": 180, "isochoric_heat_capacity_MJ_per_m3_K": 2.14, "heat_carriers": {"median_free_path_nm": 620, "median_speed_km_per_s": 7.0, "median_lifetime_ps": 98, "percent_of_heat_capacity_that_carries_half_the_heat": 1.7}, "frequency_below_which_heat_is_carried_cm-1": {"50%": 171, "90%": 361}, "percent_of_heat_by_frequency_cm-1": {"0 to 50": 4, "50 to 100": 16, "100 to 150": 25, "150 to 200": 12, "200 to 250": 9, "250 to 300": 13, "300 to 350": 9, "350 to 400": 5, "400 to 450": 3, "over 450": 4}, "percent_of_heat_by_branch": {"1": 18, "2": 16, "3": 13, "4": 7, "5": 11, "6": 4, "7 to 48": 31}, "modes_that_carry_the_most_heat": [{"branch": 3, "at": "q = (1/13, 0, 0)", "equivalent_wavevectors": 6, "frequency_cm-1": 122, "speed_km_per_s": 12, "lifetime_ps": 210, "percent_of_heat": 5.2}, {"branch": 1, "at": "q = (1/13, 0, 0)", "equivalent_wavevectors": 6, "frequency_cm-1": 70, "speed_km_per_s": 7.2, "lifetime_ps": 500, "percent_of_heat": 4.4}, {"branch": 2, "at": "q = (1/13, 0, 0)", "equivalent_wavevectors": 6, "frequency_cm-1": 74, "speed_km_per_s": 7.5, "lifetime_ps": 420, "percent_of_heat": 3.8}, {"branch": 5, "at": "q = (1/13, 0, 1)", "equivalent_wavevectors": 6, "frequency_cm-1": 132, "speed_km_per_s": 12, "lifetime_ps": 200, "percent_of_heat": 3.5}, {"branch": 5, "at": "q = (0, 1/13, 1)", "equivalent_wavevectors": 6, "frequency_cm-1": 138, "speed_km_per_s": 12, "lifetime_ps": 160, "percent_of_heat": 3.1}, {"branch": 3, "at": "q = (0, 0, 1)", "equivalent_wavevectors": 2, "frequency_cm-1": 74, "speed_km_per_s": 13, "lifetime_ps": 380, "percent_of_heat": 2.0}, {"branch": 1, "at": "q = (0, 0, 1)", "equivalent_wavevectors": 2, "frequency_cm-1": 40, "speed_km_per_s": 7.2, "lifetime_ps": 1200, "percent_of_heat": 2.0}, {"branch": 2, "at": "q = (0, 0, 1)", "equivalent_wavevectors": 2, "frequency_cm-1": 40, "speed_km_per_s": 7.2, "lifetime_ps": 1200, "percent_of_heat": 2.0}], "heat_capacity_weighted_anharmonic_linewidth_percent_of_frequency": 0.13, "cubic_forces_at_classical_thermal_displacements_percent_of_harmonic": 11, "four_phonon_percent_of_heat_carrying_phonons_scattering": 1, "tunnelling_percent_of_conductivity": 0}, "measured": ["Measured on SiC (4H, P63mc): thermal conductivity 4.9 W/(cm K) (very high purity, lightly n-type).", "Measured on SiC (6H, P63mc): thermal conductivity 4.9 W/(cm K) (in the basal plane, 298 K).", "Measured on SiC (4H, P63mc): thermal conductivity 345 W/(m K) (single crystal, along c, 300 K, semi-insulating).", "Measured on SiC (phase not stated): thermal conductivity 5 W/(cm K).", "Measured on SiC (hexagonal α, P63mc): thermal conductivity 490 W/(m K) (single crystal, in the basal plane, 298 K).", "Measured on SiC (6H, P63mc): thermal conductivity 273 W/(m K) (single crystal, along c, 300 K, semi-insulating).", "Measured on SiC (4H, P63mc): thermal conductivity 4.9 W/(cm K), or 490 W/(m K) (very high purity, lightly n-type).", "Measured on SiC (α, P63mc): thermal conductivity 490 W/(m K) (in the basal plane)."], "ground_state": {"method": "r²SCAN", "program": "dft", "energy_above_hull_meV_per_atom": 0, "magnetic_order": "none"}, "notes_on_the_results": {"notes": ["The conductivity would be 1% higher without four-phonon scattering, and 3% lower in the relaxation-time approximation.", "Our own correction for the longest sound waves, which phono3py's mesh samples poorly, gives 12% of the conductivity.", "By the fitted force constants, the lowest optical mode at Γ is 115 cm⁻¹, moving the atoms mostly perpendicular to c, with 71% of its kinetic energy on Si (18% on Si1 and 17% on Si8) and 29% on C; and the lowest mode of the waves that double the cell, at q = (0, 0, 3/2), is 60 cm⁻¹, moving the atoms mostly perpendicular to c, with 70% of its kinetic energy on Si (17% on Si8 and 16% on Si3) and 30% on C.", "A separate calculation of its harmonic spectrum, by frozen waves, found no imaginary mode at its own wavevectors.", "The remaining notes are on the crystal's structure and ground state.", "One structure of this formula that might lie lower, SiC (a second form in space group R3m, with 98 atoms in its primitive cell), went uncalculated, so the energy above the hull may be too low."]}, "run_times": {"this_property": ["Drawing of randomly displaced supercells: 3 s on 4 vCPUs (AMD EPYC).", "r²SCAN single point, 51 runs: from 5 s (80 atoms, 6 k-points) to 23 s (80 atoms, 30 k-points) on 16 vCPUs, summing to 8.3 min.", "r²SCAN single point, 39 runs: from 7 s (48 atoms, 9 k-points) to 38 s (80 atoms, 12 k-points) on 4 vCPUs, summing to 11 min.", "r²SCAN DFPT permittivity and Born charges with their ground state (16 atoms, 64 k-points, further k-points of its own for the field's response): 16 s on 16 vCPUs (AMD EPYC).", "phono3py and FourPhonon, phonon Boltzmann transport with three-phonon scattering and randomly sampled four-phonon processes, after a fit of force constants to given forces (16 atoms, 507 three-phonon q-points): 3.8 min on 16 vCPUs (AMD EPYC).", "Together these used 4.0 vCPU-hours."]}}